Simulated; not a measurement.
{"formula": "PrMoO4", "space_group": "C2/c", "property": "refractive index and optical absorption", "method": {"name": "r²SCAN+U by independent particles, moved to HSE06's gap, without excitons, local fields, phonons or spin–orbit coupling", "program": "our DFT code", "known_error": "We have no test on magnets or with 4f electrons held in the core, and in our tests on 54 other crystals with direct gaps over 1.2 eV, it missed the refractive index measured below the gap by 3% on average."}, "notes": ["In a magnet one shift for all transitions is crude, and those within an ion's own shell, which colour many such crystals, are missing. The 4f electrons of Pr are held in the core, so every transition from or to them is missing, and the real crystal can absorb light below these onsets.", "The onsets share the error of HSE06's gap. In our one test on a magnet of a 4d or 5d metal HSE06's gap was about 2 eV wider than the measured one, and in 44 magnetic insulators of 3d metals it missed by 0.7 eV on average.", "The remaining notes are on the crystal's structure and ground state.", "Pr is calculated as trivalent, with its 4f electrons held in the core, so their moment and levels are left out. Its PAW file is pslibrary's, regenerated with an added f projector that was set by agreement with VASP.", "Pr's filled 4f level can really lie above the anions' bands, and narrow the gap greatly.", "The gap in r²SCAN+U may be too narrow, but a U on Mo or W can also open a gap in a crystal that is really a metal.", "r²SCAN+U can choose the wrong magnetic order, or give one to a crystal that really has none.", "A U can give moments to a compound with one d electron that really has none, as it does the metal SrVO₃, and VO₂, whose ions really pair."], "caution": "Some of these results are doubtful; see the notes after them.", "values": {"refractive_index_at_long_wavelengths": 2.24, "electronic_permittivity": 5.02, "refractive_index_at_589_nm": 2.35, "refractive_index_at_589_nm_by_polarisation": {"nearly perpendicular to the bc plane": 2.31, "at 6° from b": 2.33, "at 4° from c": 2.42}, "birefringence_at_long_wavelengths": 0.107, "birefringence_at_589_nm": 0.112, "abbe_number": null, "onset_of_direct_absorption_at_1_per_μm_eV": 2.21, "onset_above_band_gap_eV": 0.84, "onset_of_direct_absorption_at_10_per_μm_eV": 4.06, "direct_absorption_at_589_nm_per_μm": 0.27, "efficiency_of_an_ideal_solar_cell_0.5_μm_thick_by_direct_absorption_percent": 9.3}, "structure": {"cell": {"a": 7.177, "b": 11.442, "c": 5.149, "beta": 130.15}, "sites": [["Pr", "4e", 0, 0.1322, 0.25], ["Mo", "4e", 0, 0.5979, 0.25], ["O", "8f", 0.1381, 0.2974, 0.6427], ["O", "8f", 0.2334, 0.4658, 0.19]], "relaxed_in": "r²SCAN+U (U = 2.7 eV on Mo)", "starting_structure": "a calculated one from the Alexandria database"}, "ground_state": {"method": "r²SCAN+U", "program": "our DFT code", "energy_above_hull_meV_per_atom": 0, "magnetic_order_without_4f_moments": "antiferromagnetic"}, "notes_on_the_results": {"notes": ["Every transition is moved up by 0.31 eV, which makes the least direct gap 1.38 eV, as in HSE06. That is also its band gap, to within 0.02 eV.", "The transition across r²SCAN+U's least direct gap is forbidden or nearly so: its Kane energy 2|p|²/m is under 0.01 eV. No transition at that point up to 3.0 eV higher has a mean Kane energy of 1 eV.", "Direct absorption that is under 1 per μm, but can still matter in a thick piece, begins at the least direct gap of 1.38 eV.", "Some polarisation reaches 1 per μm at 2.17 eV, but from 2.44 to 2.62 eV none does, and only at 3.06 eV do they all. The first polarisation lies at 27° from b and the last at 35° from c, 75° apart. In between, the strongest absorption falls back to 0.36 per μm, at 2.47 eV.", "Up to 8 eV, the mean ε₂, smoothed by 0.1 eV, has peaks of 0.86 at 3.3 eV and 4.7 at 5.6 eV.", "Light of 589 nm lies above the direct gap, so the index there is the real part of a complex one, which we haven't tested and which can change fast with the wavelength. The mean index rises by 0.0707 from 656 to 486 nm, for an Abbe number of 19.2, which doesn't count, since the crystal absorbs at or near those wavelengths.", "Sunlight (AM1.5G) offers 33.9 mA/cm² above the band gap of 1.37 eV, of which a film 500 nm thick on a mirror, with no reflection at its front, absorbs 9.7. With only the radiative loss of a perfect absorber with that gap, a film's efficiency would be 9.3%.", "A weaker band lies below the main absorption, and the onset at 1 per μm may be either's.", "HSE06 can hold up moments and open a false gap in a compound of a 4d or 5d metal that is really a metal, as many ruthenates and molybdates are.", "The remaining notes are on the crystal's structure and ground state.", "A U works against bonds between atoms of Mo or W, and favours moments in their place: in our tests with r²SCAN, it removed the pairs of MoO₂'s measured structure, and took the real La₂Mo₂O₇ from 9 to 67 meV per atom above the hull. Here such atoms have moments and lie near enough to bond, so those moments, the structure and any gap may be false, and the crystal may seem more stable than it is."]}, "run_times": {"this_property": ["Our DFT code, HSE06 single point with band energies, 2 runs (24 atoms, 24 k-points, bands at 5 k-points, spin-polarised): 7.1 to 8.4 min each on 16 vCPUs (AMD EPYC).", "Our DFT code, PBEsol+U single point, 2 runs (24 atoms, 12 k-points, spin-polarised): 27 to 35 s each on 4 vCPUs (Intel Xeon 6975P-C).", "Our DFT code, PBEsol+U search for the lowest filling of the orbitals (24 atoms, 12 k-points, spin-polarised, light settings): 91 s on 4 vCPUs (Intel Xeon 6975P-C).", "Our DFT code, r²SCAN+U single point with independent-particle optics (24 atoms, 128 k-points, 64-point k-mesh for the optics, 209 bands, k·p interpolation between the k-points, spin-polarised): 2.2 min on 16 vCPUs (Intel Xeon).", "Our DFT code, r²SCAN+U single point with independent-particle optics (24 atoms, 128 k-points, 1 k-point for the optics, 71 empty bands, spin-polarised): 87 s on 16 vCPUs (Intel Xeon).", "Together these used 5.3 vCPU-hours."]}}